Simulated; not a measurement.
{"formula": "K3Cr2P3S12", "space_group": "P2_1/c", "property": "relaxed structure and ground state", "method": {"name": "optB86b-vdW", "program": "VASP 6.6.1", "in_general": "The crystal is relaxed with density functional theory in VASP, a plane-wave PAW code, using optB86b-vdW, a nonlocal van der Waals functional, with spin. DFT starts from a learned potential's guess (PET-MAD or PET-OMat) where that lies near the starting structure, and from the starting structure too where the guess goes far. A few collinear magnetic orders are tried wherever a moment survives, and the relaxation keeps the starting symmetry unless such an order lowers it. All this is at 0 K, for perfectly ordered crystals, without zero-point energy, spin–orbit coupling or a Hubbard U. VASP gives the energies, forces and stresses, and our own optimiser moves the atoms and the cell, with the stress corrected for the finite cutoff.", "caveats": ["This functional's exchange is a GGA's, which makes a magnetic insulator's gap far too narrow, or closes it. In our test rev-vdW-DF2 gave NiCl₂ 1.0 eV, where HSE06 gave 4.2."]}, "notes": ["This functional's exchange is a GGA's, which makes a magnetic insulator's gap far too narrow, or closes it. In our test rev-vdW-DF2 gave NiCl₂ 1.0 eV, where HSE06 gave 4.2."], "values": {"volume_Å3_per_atom": 25.46, "density_g_per_cm3": 2.28, "formation_energy_eV_per_atom": -0.744, "band_gap_eV": 1.52, "least_direct_gap_eV": 1.55, "magnetic_order": "antiferromagnetic", "net_spin_moment_μB_per_formula_unit": 0.0, "largest_atomic_spin_moment_μB": 2.63}, "structure": {"cell": {"a": 9.672, "b": 11.908, "c": 19.301, "beta": 113.59}, "sites": [["K", "4e", 0.1927, 0.1351, 0.1983], ["K", "4e", 0.2848, 0.0803, 0.5488], ["K", "4e", 0.3009, 0.0727, 0.885], ["Cr", "4e", 0.2369, 0.7236, 0.7885], ["Cr", "4e", 0.2226, 0.7183, 0.6006], ["P", "4e", 0.0312, 0.1784, 0.3537], ["P", "4e", 0.2449, 0.748, 0.4469], ["P", "4e", 0.485, 0.6196, 0.7434], ["S", "4e", 0.0605, 0.6551, 0.6646], ["S", "4e", 0.0548, 0.6236, 0.0703], ["S", "4e", 0.083, 0.6115, 0.2525], ["S", "4e", 0.1121, 0.6456, 0.8632], ["S", "4e", 0.117, 0.6312, 0.4751], ["S", "4e", 0.2546, 0.1703, 0.3891], ["S", "4e", 0.2909, 0.1104, 0.7145], ["S", "4e", 0.3928, 0.6832, 0.404], ["S", "4e", 0.3779, 0.5526, 0.6357], ["S", "4e", 0.3708, 0.6796, 0.0494], ["S", "4e", 0.3942, 0.7142, 0.2246], ["S", "4e", 0.3892, 0.5567, 0.8137]], "relaxed_in": "optB86b-vdW", "starting_structure": "a measured one from the Crystallography Open Database", "before_relaxation": {"space_group": "P2_1/c", "cell": {"a": 9.733, "b": 12.061, "c": 19.311, "beta": 112.65}, "sites": [["K", "4e", 0.2, 0.1284, 0.203], ["K", "4e", 0.279, 0.0841, 0.551], ["K", "4e", 0.29, 0.1001, 0.886], ["Cr", "4e", 0.218, 0.7272, 0.781], ["Cr", "4e", 0.2227, 0.7207, 0.6046], ["P", "4e", 0.027, 0.1618, 0.354], ["P", "4e", 0.244, 0.7408, 0.462], ["P", "4e", 0.487, 0.6349, 0.746], ["S", "4e", 0.064, 0.6675, 0.665], ["S", "4e", 0.071, 0.628, 0.067], ["S", "4e", 0.091, 0.607, 0.253], ["S", "4e", 0.103, 0.668, 0.876], ["S", "4e", 0.115, 0.609, 0.474], ["S", "4e", 0.247, 0.1703, 0.387], ["S", "4e", 0.286, 0.123, 0.722], ["S", "4e", 0.358, 0.684, 0.399], ["S", "4e", 0.381, 0.56, 0.64], ["S", "4e", 0.383, 0.679, 0.062], ["S", "4e", 0.395, 0.703, 0.233], ["S", "4e", 0.411, 0.582, 0.832]]}}, "measured": ["Measured at an unlisted temperature: a = 9.733 Å, b = 12.061 Å, c = 19.311 Å and β = 112.65° (Coste et al., Journal of Solid State Chemistry 162, 195, 2001; COD 1525826). The relaxed volume is 2.6% smaller. In the measured cell, the relaxed fractional coordinates put the farthest atom 0.45 Å from its measured place. One Cr atom's nearest P in the measured crystal lies at 2.85 Å, and in the relaxed one those two lie 3.08 Å apart. Either the calculation or the measurement may be at fault, since published coordinates are often much less sure than the cell."], "notes_on_the_results": {"notes": ["Relaxed K₃Cr₂P₃S₁₂: space group P2_1/c, 80 atoms in the primitive cell, 25.46 Å³ per atom, 2.28 g/cm³", "Neighbours: K1 has 9 S at 3.15 to 3.78 Å. K2 has 6 S at 3.16 to 3.43 Å [1 more S at 4.03 Å]. K3 has 7 S (6 at 3.10 to 3.39 and 1 at 3.82 Å) [2 more S at 4.14 to 4.18 Å]. Cr1 and Cr2 have 6 S at 2.37 to 2.47 Å [CrS₆ octahedron, angles 82 to 106°]. P1, P2 and P3 have 4 S at 1.99 to 2.14 Å. S1 has 1 P at 2.14 Å, 2 Cr at 2.45 and 2.47 Å and 2 K at 3.38 and 3.65 Å. S2, S3, S9 and S12 have 1 P at 2.06 to 2.08 Å, 1 Cr at 2.39 to 2.41 Å (P–S–Cr 88 to 90°) and 2 K at 3.18 to 3.43 Å. S4 has 1 P at 2.05 Å, 1 Cr at 2.41 Å (P–S–Cr 86°) and 1 K at 3.76 Å. S5 has 1 P at 2.07 Å, 1 Cr at 2.45 Å (P–S–Cr 85°) and 2 K at 3.49 and 3.82 Å. S6 and S7 have 1 P at 1.99 Å and 3 K at 3.10 to 3.51 Å. S8 and S10 have 1 P at 2.05 to 2.07 Å, 1 Cr at 2.37 to 2.41 Å (P–S–Cr 86 to 88°) and 1 K at 3.15 to 3.20 Å. S11 has 1 P at 2.14 Å, 2 Cr at 2.43 and 2.44 Å and 1 K at 3.78 Å. The shortest Cr–Cr distance is 3.57 Å and K–P 3.76 Å.", "DFT ends in this structure both from the starting structure and from a learned potential's guess.", "Formation energy: −0.744 eV per atom, from bcc K (space group Im-3m), antiferromagnetic bcc Cr (space group Im-3m), black P (space group Cmce; measured enthalpies usually start from red P or else from white P, which lies higher) and orthorhombic S₈ (space group Fddd).", "Magnetism: antiferromagnetic, with no net moment. Spins are parallel out to 3.57 Å, and opposed in all of the Cr1–Cr2 pairs at 6.12 Å and in all of the Cr2–Cr2 pairs at 6.88 Å. The moments within atomic spheres, whose radii are about 0.4 of each atom's shortest bond and so grow with it, are Cr1 ±2.63, Cr2 ±2.63, S1 ±0.04, S11 ±0.04 μB. A doubled cell would be over our limit of 80 atoms, so spins that are one cell apart were parallel in every start.", "This is the lowest state found from six collinear starts. On the structure relaxed from parallel spins, rougher runs with fewer k-points give the states these energies in meV per Cr, by the share of pairs that are opposed: this order (none of Cr1–Cr2 at 3.57 Å, all at 6.12 Å and all of Cr2–Cr2 at 6.88 Å), −5.9; none of Cr1–Cr2 at 3.57 Å, all at 6.12 Å and none of Cr2–Cr2 at 6.88 Å, −5.9; parallel, 0; all of Cr1–Cr2 at 3.57 Å, all at 6.12 Å and all of Cr2–Cr2 at 6.88 Å, +0.9. With the full k-points, and relaxed only where that promised a gain, this state lies 6.0 meV per Cr below parallel spins. Relaxing this order promised next to no gain, so its structure is the one to which the parallel start relaxed. The list leaves out further states, from +1.2 up.", "Band gap (optB86b-vdW): 1.52 eV, indirect, from the zone-boundary point k = (0.5, 0, 0) to the zone-boundary point k = (0, 0, 0.5). The least direct gap is 1.55 eV, at the zone-boundary point k = (0, 0, 0.5). Here k is in the reciprocal axes of the conventional cell."]}, "run_times": {"this_calculation": ["The learned potential PET-OMat, first guess at the structure, which DFT may not use (80 atoms): 22 s on 4 vCPUs (AMD EPYC).", "VASP, optB86b-vdW single point, 10 runs (80 atoms): from 16 min (4 k-points, spin-polarised, light settings) to 42 min (12 k-points, spin-polarised) on 32 vCPUs, summing to 4.0 h.", "The learned potential PET-OMat, finite-difference Hessian to precondition DFT's relaxation, 3 runs (80 atoms): 22 to 29 s each on 4 vCPUs (Intel Xeon), summing to 73 s.", "VASP, optB86b-vdW relaxation, 3 runs (80 atoms, spin-polarised): from 77 min (4 k-points, 3 steps) to 3.9 h (4 k-points, 14 steps) on 32 vCPUs, summing to 8.0 h.", "VASP, optB86b-vdW single point with band energies (80 atoms, 12 k-points, bands at 79 k-points, spin-polarised): 7.0 h on 32 vCPUs (Intel Xeon).", "Together these used 609 vCPU-hours."]}}